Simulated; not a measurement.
{"formula": "MnCo5Pt6", "space_group": "P2/m", "property": "a calculation that gave no result", "of": {"calculation": "magnetocrystalline anisotropy", "settings": {"functional": "r2SCAN", "self-consistent": false}}, "method": {"name": "magnetocrystalline anisotropy, for the crystal as relaxed in r²SCAN", "program": "dft"}, "notes": ["The remaining notes are on the crystal's structure and ground state.", "r²SCAN puts the magnetic metals Cr, Fe and Co too low in energy beside many of their compounds, so one that has been made can seem unstable, most of all where that element is among its competing phases.", "r²SCAN can give a metal moments that are too large, or that the real one lacks, and can choose the wrong order."], "structure": {"cell": {"a": 4.606, "b": 5.417, "c": 6.58, "beta": 91.72}, "sites": [["Mn", "1a", 0, 0, 0], ["Co", "1b", 0, 0.5, 0], ["Co", "2m", 0.3308, 0, 0.6697], ["Co", "2n", 0.3234, 0.5, 0.6748], ["Pt", "2j", 0.5, 0.2526, 0], ["Pt", "4o", 0.1755, 0.2523, 0.3386]], "relaxed_in": "r²SCAN", "starting_structure": "a calculated one from the Alexandria database"}, "ground_state": {"method": "r²SCAN", "program": "dft", "energy_above_hull_meV_per_atom": 32, "magnetic_order": "ferromagnetic"}, "notes_on_the_results": {"notes": ["The anisotropy is not settled, since the spins' response to spin–orbit coupling comes out unstable. An unstable response may be the method's fault, or the calculated collinear order may be no minimum."]}, "run_times": {"this_calculation": ["r²SCAN single point with force-theorem magnetic anisotropy, stopped by an error, 3 runs (12 atoms, 240 k-points, spin-polarised): 6.9 to 13 min each on 16 vCPUs (Intel Xeon), summing to 32 min."]}}